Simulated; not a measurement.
{"material": "amorphous Ge₂₈As₂₆Sb₁₅Se₃₁", "family": "selector and phase-change alloys", "design": {"base": "Ge", "second": "As", "second_percent": 26, "third": "Se", "third_percent": 31, "fourth": "Sb", "fourth_percent": 15}, "nominal_atomic_percent": {"As": 26.0, "Ge": 28.0, "Sb": 15.0, "Se": 31.0}, "method": "One cell of this glass, which learned potentials quenched from the melt and DFT then relaxed. One cell's values scatter about the glass's. The melts were cooled under a load, which was chosen to bring six trial glasses near their measured densities. So fast a quench leaves more disorder than a real glass has, and the composition may really crystallise or unmix. VASP then calculated the cells in r²SCAN+rVV10 at one k-point, without spin. A cell counts as relaxed if no force is over 0.15 eV/Å. A learned potential proposes how the ions follow a strain or a field, and directions in which it slides are pinned. That can leave one cell's modulus a fifth too high. The moduli are Voigt's averages, an upper bound. Neighbours are counted within 0.4 Å of the sum of their covalent radii but not across four-membered rings, and their means are over the atoms. The mean bond length averages each kind of bond's median. The formation energy is from the elements' crystals and molecules, whose runs had their own cutoff and k-meshes, with no correction. The electrons' responses are plain r²SCAN's. The spectrum is of independent electrons on a finer mesh, with the empty bands raised by HSE06's shift. Tauc's line is fitted where α is 100,000 to 400,000 per cm. The index is at 1550 nm, from that spectrum alone. The index leaves out the defects' absorption, below the Tauc gap or under 0.25 eV in r²SCAN. A nearly gapless cell's index can be a fifth from the others'.", "check_against_measurements": {"summary": "Against measurements on chalcogenide films and glasses, this method's mean error, and its root-mean-square error in a change, were: density 3% low and 4% (32 cases, and 1 with no value); Young's modulus 14% low and 20% (32 cases); index 7% high and 11% (18 cases); dielectric constant κ 4% high and 24% (8 cases, and 2 with no value); Tauc gap 22% low and 29% (27 cases). Over amorphous materials of all sorts, they were 1% high and 2% for 50 bond lengths, and 1% high and 13% for 53 coordination numbers. Between like materials the Tauc gap did no better than predicting no change. There were too few cases to judge dielectric constant κ. No formation energy or thermal conductivity was compared.", "properties": {"density": {"bar": "met", "least_change_taken_as_resolved": "10%"}, "Young's modulus": {"bar": "missed, with an error in a change of 20%, against a bar of 13% and 44% for predicting no change", "least_change_taken_as_resolved": "22%"}, "refractive index": {"bar": "missed, with an error in a change of 11%, against a bar of 3.5% and 22% for predicting no change", "least_change_taken_as_resolved": "13%"}, "mean bond length": {"bar": "missed, with an error in a change of 2.7% among films, against a bar of 2% and 22% for predicting no change", "least_change_taken_as_resolved": "4%"}, "mean coordination number": {"bar": "missed, with an error in a change of 13% (15% among films), against a bar of 10% and 69% for predicting no change", "least_change_taken_as_resolved": "17%"}}, "failed": {"Tauc gap, between like materials": "an error in a change of 29%, against a bar of 9% and 24% for predicting no change"}}, "atoms_in_the_cell": {"As": 25, "Ge": 27, "Sb": 15, "Se": 30}, "density_g_per_cm3": 4.994, "youngs_modulus_gpa": 30.812, "mean_coordination": 3.01, "mean_bond_length_angstrom": 2.522, "formation_energy_ev_per_atom": -0.043, "static_dielectric_constant": 20.864, "refractive_index": 3.934, "tauc_gap_ev": 0.75, "bulk_modulus_gpa": 22.328, "shear_modulus_gpa": 12.13, "electronic_dielectric_constant": 12.918, "hse06_gap_between_levels_at_gamma_ev": 0.81, "failures": [], "structure_from_the_learned_potential": {"cubic_cell_side_angstrom": 13.814, "positions_angstrom": {"As": [[8.253, 4.395, 10.995], [8.378, 1.414, 2.777], [5.679, 13.535, 5.406], [10.156, 5.055, 12.425], [1.461, 4.667, 8.61], [4.963, 5.467, 9.595], [2.548, 6.287, 5.098], [11.35, 3.384, 1.625], [0.399, 12.915, 13.677], [5.192, 2.387, 8.53], [5.842, 7.754, 6.948], [6.378, 5.016, 2.646], [4.77, 8.729, 13.032], [5.803, 10.726, 4.062], [4.145, 7.606, 8.766], [4.281, 2.261, 10.825], [4.237, 8.047, 5.086], [8.134, 11.435, 2.598], [4.278, 4.61, 5.684], [6.409, 5.355, 6.685], [9.301, 12.056, 4.66], [10.423, 7.47, 12.164], [10.79, 8.628, 1.766], [9.651, 5.08, 1.041], [6.468, 6.898, 13.34]], "Ge": [[4.588, 11.42, 2.05], [2.218, 6.75, 7.481], [6.747, 6.341, 11.005], [10.401, 0.154, 3.631], [12.898, 4.934, 2.737], [9.631, 1.087, 9.753], [3.182, 12.834, 9.082], [4.253, 0.389, 7.323], [10.259, 10.999, 1.51], [9.14, 13.353, 13.095], [3.192, 3.329, 7.477], [11.467, 5.94, 4.5], [7.817, 12.934, 6.442], [0.37, 9.824, 5.802], [10.443, 10.043, 6.178], [7.416, 13.522, 1.207], [4.095, 0.769, 0.118], [13.025, 13.243, 11.246], [7.784, 5.59, 4.623], [0.198, 6.651, 1.26], [0.33, 1.366, 0.704], [2.542, 13.014, 12.642], [3.713, 8.393, 1.417], [7.82, 3.431, 1.384], [10.834, 8.307, 4.234], [9.78, 7.466, 9.799], [2.454, 0.688, 10.696]], "Sb": [[6.378, 2.313, 13.126], [2.64, 10.594, 11.4], [13.375, 9.244, 1.436], [4.663, 3.149, 3.465], [4.024, 10.56, 6.106], [12.936, 7.478, 11.227], [5.879, 8.253, 2.97], [0.36, 1.178, 3.437], [9.335, 11.233, 9.83], [13.063, 3.755, 7.338], [12.543, 3.033, 13.098], [6.899, 2.094, 4.999], [9.582, 5.021, 8.706], [3.148, 4.629, 11.359], [4.835, 4.764, 13.732]], "Se": [[11.066, 0.906, 12.342], [9.957, 11.097, 12.973], [0.285, 1.526, 10.318], [4.766, 11.423, 10.088], [1.107, 11.638, 9.481], [0.162, 5.683, 12.892], [8.816, 1.071, 7.256], [11.113, 12.948, 9.087], [0.835, 3.709, 3.839], [0.126, 8.197, 4.152], [9.73, 4.254, 4.753], [12.431, 6.145, 6.661], [5.916, 10.714, 0.101], [12.488, 11.374, 6.173], [11.952, 1.394, 4.853], [11.087, 9.192, 8.828], [13.468, 9.629, 12.513], [2.328, 1.444, 6.326], [1.9, 11.555, 5.153], [11.802, 4.048, 9.639], [8.398, 7.875, 4.765], [7.552, 11.091, 7.86], [2.431, 2.511, 0.358], [11.738, 12.87, 2.006], [2.487, 10.408, 1.643], [0.952, 8.729, 7.872], [4.175, 13.736, 2.376], [7.523, 8.256, 9.802], [7.863, 13.504, 11.015], [2.551, 6.347, 1.666]]}}, "structure_relaxed_by_dft": {"cubic_cell_side_angstrom": 13.873, "positions_angstrom": {"As": [[8.357, 4.334, 10.998], [8.369, 1.409, 2.666], [5.666, 13.556, 5.51], [10.239, 5.003, 12.457], [1.495, 4.737, 8.598], [4.981, 5.549, 9.608], [2.596, 6.399, 5.057], [11.364, 3.345, 1.62], [0.439, 13.072, 13.835], [5.2, 2.539, 8.623], [5.913, 7.793, 6.951], [6.355, 5.058, 2.653], [4.779, 8.564, 12.981], [5.822, 10.836, 3.946], [4.181, 7.707, 8.749], [4.169, 2.391, 10.882], [4.358, 8.09, 5.03], [8.194, 11.541, 2.532], [4.317, 4.705, 5.676], [6.466, 5.388, 6.717], [9.316, 12.113, 4.673], [10.473, 7.449, 12.147], [10.817, 8.641, 1.772], [9.649, 5.058, 1.012], [6.61, 6.857, 13.356]], "Ge": [[4.547, 11.427, 1.932], [2.235, 6.833, 7.466], [6.86, 6.31, 10.994], [10.418, 0.167, 3.686], [12.904, 4.896, 2.786], [9.74, 1.024, 9.708], [3.259, 12.914, 9.232], [4.331, 0.436, 7.467], [10.357, 11.046, 1.516], [9.233, 13.403, 13.146], [3.209, 3.392, 7.468], [11.478, 5.948, 4.519], [7.842, 13.029, 6.478], [0.377, 9.876, 5.825], [10.482, 10.034, 6.282], [7.434, 13.53, 1.126], [4.048, 0.923, 0.183], [13.018, 13.2, 11.483], [7.799, 5.637, 4.62], [0.191, 6.64, 1.353], [0.291, 1.457, 0.831], [2.563, 13.262, 12.76], [3.742, 8.336, 1.36], [7.759, 3.474, 1.328], [10.876, 8.339, 4.267], [9.863, 7.44, 9.752], [2.381, 0.759, 10.752]], "Sb": [[6.317, 2.379, 13.089], [2.847, 10.801, 11.704], [13.416, 9.233, 1.466], [4.643, 3.196, 3.489], [4.049, 10.604, 6.011], [13.023, 7.466, 11.293], [5.975, 8.354, 2.881], [0.293, 1.178, 3.585], [9.342, 11.265, 9.854], [13.174, 3.753, 7.357], [12.613, 3.059, 13.159], [6.881, 1.998, 4.872], [9.702, 4.953, 8.716], [3.146, 4.808, 11.376], [4.866, 4.841, 13.736]], "Se": [[11.072, 0.967, 12.4], [10.21, 11.188, 13.022], [0.166, 1.378, 10.321], [4.901, 11.533, 10.237], [1.275, 11.566, 9.706], [0.136, 5.711, 13.024], [8.675, 1.162, 7.379], [11.105, 12.893, 8.999], [0.748, 3.727, 4.018], [0.132, 8.224, 4.205], [9.739, 4.288, 4.736], [12.438, 6.13, 6.695], [5.774, 10.724, 13.75], [12.523, 11.378, 6.243], [11.931, 1.408, 4.979], [11.184, 9.178, 8.812], [13.595, 9.583, 12.628], [2.363, 1.429, 6.433], [1.901, 11.593, 5.104], [11.933, 4.053, 9.691], [8.44, 7.926, 4.804], [7.514, 11.19, 7.907], [2.406, 2.643, 0.617], [11.826, 12.948, 2.093], [2.46, 10.324, 1.672], [0.946, 8.792, 7.887], [4.128, 13.731, 2.355], [7.593, 8.204, 9.722], [7.967, 13.515, 11.042], [2.553, 6.297, 1.715]]}}, "run_times": ["melt and quench on a learned NEP in LAMMPS, and an anneal on PET-MAD-S 1.6, 6 runs (97 to 103 atoms): 1,137 to 1,611 s each on 4 vCPUs (AMD EPYC).", "r²SCAN+rVV10 relaxation in VASP, 6 runs (97 to 103 atoms): 312 to 1,684 s each on 16 vCPUs (AMD EPYC, Intel Xeon).", "r²SCAN response to a field in VASP, 3 runs (97 to 103 atoms): 1,401 to 3,366 s each on 16 vCPUs (AMD EPYC, Intel Xeon).", "r²SCAN+rVV10 force constants in VASP, 3 runs (97 to 103 atoms): 453 to 693 s each on 16 vCPUs (AMD EPYC, Intel Xeon).", "r²SCAN+rVV10 elastic constants in VASP, 6 runs (97 to 103 atoms): 756 to 1,283 s each on 16 vCPUs (AMD EPYC, Intel Xeon).", "HSE06 levels in VASP, 4 runs (97 to 103 atoms): 161 to 277 s each on 16 vCPUs (AMD EPYC, Intel Xeon).", "r²SCAN optical spectrum in VASP, 4 runs (97 to 103 atoms): 363 to 713 s each on 16 vCPUs (AMD EPYC, Intel Xeon).", "r²SCAN response to a field in VASP, with no result: 85 s on 16 vCPUs (AMD EPYC)."]}